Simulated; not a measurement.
{"material": "amorphous Zr₀.₆Al₀.₄O₁.₈ on Ge", "family": "amorphous insulators on silicon, germanium and other cubic channels", "design": {"channel": "Ge", "host": "Zr", "guest": "Al", "share": 0.4, "nitrogen": 0}, "what": "one cell of amorphous Zr₀.₆Al₀.₄O₁.₈", "formula": "Al16Zr24O72", "method": "Quenched from the melt with the learned potential PET-MAD, which also gave the vibrations, and relaxed with its cell in r²SCAN (our DFT code). The gap with vibrations is from one snapshot, so its difference from the gap at rest is noisy. A gap is at Γ. It passes over one filled level for every 20 anions, and up to as many empty ones that are spread over fewer than ten atoms. The optical permittivity is from r²SCAN in VASP.", "check_against_measurements": {"summary": "This method failed its check, against internal photoemission from one group on 12 channels and photoemission from seven groups on silicon. Between channels, a change in the insulator's conduction edge over the channel's valence edge was 0.68 eV off (root mean square), where 0.5 was allowed and predicting no change gives 0.70. A change of insulator was 0.69 eV off for electrons, against 0.64, and 0.87 for holes, against 0.92. Without silica, both were about twice as far off as predicting no change. Against internal photoemission, the conduction edges of insulators other than silica lay 0.5 eV too low on silicon, on average, and 0.5 eV too high on germanium. Barriers for holes were 0.7 eV too high on average, and Al₂O₃'s and HfO₂'s on silicon 0.9 to 2.3 eV too high. Nine of the alloy channels weren't compared, SiGe among them. The channel's gap, which the barrier for electrons subtracts, is unchecked, as are the density, the permittivity and the bonds.", "properties": {}}, "caveats": ["By our own rule, a cell is partly crystallised if its cations' strongest Bragg peak is over half a perfect crystal's. Glassy ones have 0.15 to 0.4 of it, and some lie between.", "The hybrid's gaps of these glasses can miss those of real films by about 2 eV either way. Silica's is 9.9 eV against a measured 8.9 (Afanas'ev and Stesmans, 2000)."], "quench_ps": 13.8, "partly_crystallised": false, "density_g_cm3": 4.326, "optical_permittivity_zz": 3.694, "gap_ev": {"r2scan": 4.375, "hse06": 5.471, "dielectric_dependent_pbe0": 6.443, "dielectric_dependent_pbe0_with_vibrations": 6.153}, "cations": {"Al": {"anions_around": 4.5, "median_bond_angstrom": 1.796}, "Zr": {"anions_around": 6.292, "median_bond_angstrom": 2.116}}, "largest_force_left_ev_angstrom": 0.031, "structure_from_learned_potential": {"lattice_angstrom": [[11.35, 0.0, 0.0], [0.0, 11.35, 0.0], [0.0, 0.0, 11.35]], "sites_fractional": [["Zr", 0.5337, 0.9888, 0.0834], ["Al", 0.9704, 0.0846, 0.8861], ["O", 0.4426, 0.8574, 0.176], ["Zr", 0.0473, 0.5368, 0.8651], ["O", 0.4949, 0.0932, 0.2355], ["O", 0.8838, 0.0596, 0.0166], ["Zr", 0.7937, 0.685, 0.6796], ["Zr", 0.2117, 0.9832, 0.0604], ["Zr", 0.5648, 0.4707, 0.862], ["O", 0.452, 0.8379, 0.4216], ["Zr", 0.2681, 0.395, 0.6634], ["O", 0.9704, 0.2147, 0.807], ["O", 0.8529, 0.8194, 0.6045], ["O", 0.5628, 0.6373, 0.8056], ["O", 0.522, 0.6494, 0.2413], ["O", 0.3678, 0.2683, 0.5866], ["O", 0.6572, 0.982, 0.9228], ["O", 0.7157, 0.4054, 0.8707], ["O", 0.7821, 0.5625, 0.5555], ["Zr", 0.781, 0.8366, 0.246], ["O", 0.4505, 0.0496, 0.533], ["O", 0.8153, 0.2612, 0.1054], ["O", 0.6051, 0.7618, 0.6185], ["Zr", 0.6504, 0.1754, 0.2943], ["O", 0.206, 0.8181, 0.1442], ["Zr", 0.5804, 0.9283, 0.5222], ["O", 0.6614, 0.8376, 0.105], ["O", 0.542, 0.2165, 0.7575], ["O", 0.3712, 0.0543, 0.0073], ["O", 0.8834, 0.7949, 0.078], ["O", 0.4344, 0.4134, 0.978], ["Zr", 0.2875, 0.0951, 0.5494], ["Zr", 0.8337, 0.3991, 0.5331], ["Al", 0.8414, 0.3195, 0.8358], ["O", 0.1085, 0.4172, 0.7378], ["O", 0.1891, 0.4432, 0.267], ["Zr", 0.466, 0.6154, 0.642], ["Zr", 0.3983, 0.244, 0.2825], ["O", 0.4814, 0.8435, 0.9496], ["Al", 0.7366, 0.1541, 0.0196], ["Al", 0.9449, 0.6623, 0.1253], ["Zr", 0.5056, 0.7146, 0.073], ["O", 0.7337, 0.7782, 0.8351], ["O", 0.7294, 0.2521, 0.5554], ["O", 0.8812, 0.9678, 0.28], ["O", 0.9857, 0.2964, 0.5299], ["Al", 0.9473, 0.9281, 0.6571], ["O", 0.1249, 0.0761, 0.9134], ["O", 0.4842, 0.5983, 0.4639], ["Zr", 0.2275, 0.8295, 0.7569], ["Al", 0.845, 0.5376, 0.2941], ["O", 0.2024, 0.8526, 0.9284], ["O", 0.5701, 0.2977, 0.1838], ["O", 0.556, 0.4453, 0.657], ["Al", 0.1668, 0.076, 0.3102], ["Al", 0.1814, 0.375, 0.1255], ["O", 0.0645, 0.6422, 0.0344], ["Al", 0.5413, 0.7141, 0.3801], ["Zr", 0.3104, 0.8548, 0.3023], ["O", 0.6856, 0.0451, 0.4415], ["Al", 0.9166, 0.3761, 0.084], ["O", 0.2147, 0.9753, 0.4288], ["O", 0.3018, 0.2461, 0.84], ["O", 0.3944, 0.776, 0.7106], ["O", 0.0384, 0.3124, 0.1583], ["O", 0.3431, 0.6408, 0.0291], ["O", 0.9358, 0.4513, 0.3806], ["O", 0.3061, 0.5574, 0.5843], ["O", 0.9307, 0.633, 0.7842], ["O", 0.5319, 0.2503, 0.4096], ["Zr", 0.5639, 0.8326, 0.7936], ["Al", 0.8143, 0.1266, 0.4921], ["O", 0.6058, 0.9865, 0.7043], ["O", 0.5956, 0.5588, 0.0434], ["O", 0.9173, 0.9543, 0.8158], ["O", 0.9393, 0.4047, 0.9361], ["O", 0.2757, 0.0087, 0.719], ["Zr", 0.9238, 0.1215, 0.2051], ["O", 0.8855, 0.5158, 0.1428], ["Al", 0.6291, 0.1057, 0.8189], ["Al", 0.2105, 0.131, 0.7947], ["O", 0.7044, 0.4835, 0.3139], ["Al", 0.3107, 0.5212, 0.9272], ["O", 0.6705, 0.8016, 0.3805], ["Al", 0.0238, 0.2888, 0.6812], ["O", 0.762, 0.1803, 0.8635], ["O", 0.2562, 0.1976, 0.3809], ["O", 0.0414, 0.1618, 0.3437], ["O", 0.1932, 0.4089, 0.4895], ["Zr", 0.4058, 0.2355, 0.9772], ["O", 0.9106, 0.0561, 0.5828], ["O", 0.8845, 0.6873, 0.2738], ["Zr", 0.5478, 0.2799, 0.5967], ["O", 0.284, 0.0195, 0.2241], ["O", 0.0819, 0.0507, 0.1637], ["O", 0.8835, 0.383, 0.6997], ["O", 0.088, 0.8609, 0.6682], ["Zr", 0.8083, 0.887, 0.9486], ["O", 0.5727, 0.1637, 0.9839], ["O", 0.2622, 0.6883, 0.3456], ["Al", 0.2018, 0.7192, 0.0165], ["O", 0.7013, 0.0674, 0.1525], ["O", 0.1894, 0.4445, 0.9886], ["Zr", 0.5713, 0.4732, 0.2037], ["O", 0.418, 0.4293, 0.295], ["O", 0.1596, 0.2009, 0.6612], ["O", 0.2996, 0.2671, 0.1256], ["Zr", 0.0784, 0.3364, 0.3751], ["O", 0.2017, 0.6389, 0.8546], ["O", 0.3743, 0.492, 0.7837], ["Zr", 0.3045, 0.5319, 0.3976], ["O", 0.8225, 0.1988, 0.3472]]}, "structure_after_r2scan": {"lattice_angstrom": [[11.548, -0.019, -0.229], [-0.019, 11.221, -0.076], [-0.229, -0.076, 11.181]], "sites_fractional": [["Zr", 0.5417, 0.987, 0.0876], ["Al", 0.9814, 0.0884, 0.8857], ["O", 0.4283, 0.86, 0.1715], ["Zr", 0.0435, 0.5392, 0.8652], ["O", 0.5113, 0.0761, 0.248], ["O", 0.8939, 0.0594, 0.0128], ["Zr", 0.7942, 0.6836, 0.665], ["Zr", 0.2188, 0.9935, 0.0657], ["Zr", 0.564, 0.477, 0.8689], ["O", 0.4531, 0.8337, 0.4213], ["Zr", 0.2679, 0.3983, 0.6669], ["O", 0.9683, 0.2158, 0.8041], ["O", 0.8625, 0.8148, 0.5939], ["O", 0.5604, 0.6438, 0.8118], ["O", 0.5143, 0.6413, 0.2416], ["O", 0.369, 0.2735, 0.589], ["O", 0.6795, 0.9777, 0.9237], ["O", 0.7124, 0.4082, 0.8677], ["O", 0.778, 0.5576, 0.537], ["Zr", 0.7755, 0.8346, 0.2563], ["O", 0.4488, 0.0527, 0.5259], ["O", 0.8152, 0.2584, 0.1053], ["O", 0.6056, 0.7599, 0.6165], ["Zr", 0.6529, 0.187, 0.2894], ["O", 0.2, 0.8286, 0.1495], ["Zr", 0.5799, 0.9306, 0.5181], ["O", 0.6458, 0.8352, 0.1277], ["O", 0.5477, 0.2167, 0.7484], ["O", 0.3774, 0.0601, 0.0188], ["O", 0.8693, 0.7927, 0.08], ["O", 0.4361, 0.4212, 0.9984], ["Zr", 0.2907, 0.0986, 0.5541], ["Zr", 0.835, 0.3929, 0.5257], ["Al", 0.8373, 0.3221, 0.8307], ["O", 0.1114, 0.4227, 0.7404], ["O", 0.1804, 0.4482, 0.2673], ["Zr", 0.4654, 0.6186, 0.6421], ["Zr", 0.3924, 0.2141, 0.2821], ["O", 0.4895, 0.8519, 0.9487], ["Al", 0.7444, 0.1438, 0.0139], ["Al", 0.9369, 0.6612, 0.127], ["Zr", 0.4996, 0.72, 0.0756], ["O", 0.7416, 0.7773, 0.823], ["O", 0.728, 0.25, 0.5561], ["O", 0.8852, 0.9634, 0.2848], ["O", 0.9894, 0.3015, 0.5313], ["Al", 0.959, 0.9241, 0.6491], ["O", 0.1335, 0.088, 0.9181], ["O", 0.4829, 0.5919, 0.4641], ["Zr", 0.2341, 0.8278, 0.758], ["Al", 0.8279, 0.5258, 0.2834], ["O", 0.2072, 0.8608, 0.9312], ["O", 0.5395, 0.2798, 0.1658], ["O", 0.5521, 0.452, 0.6626], ["Al", 0.1648, 0.0792, 0.3148], ["Al", 0.1795, 0.3719, 0.1269], ["O", 0.0569, 0.6513, 0.0372], ["Al", 0.5394, 0.7074, 0.3823], ["Zr", 0.3086, 0.8556, 0.3069], ["O", 0.6855, 0.0426, 0.436], ["Al", 0.9164, 0.3719, 0.082], ["O", 0.2148, 0.9749, 0.4297], ["O", 0.3148, 0.2514, 0.8471], ["O", 0.3979, 0.7826, 0.7107], ["O", 0.0389, 0.3086, 0.1558], ["O", 0.336, 0.6479, 0.0356], ["O", 0.9258, 0.4437, 0.3705], ["O", 0.3072, 0.5616, 0.587], ["O", 0.9286, 0.6352, 0.7786], ["O", 0.533, 0.2515, 0.4041], ["Zr", 0.5716, 0.8323, 0.7951], ["Al", 0.8114, 0.1219, 0.4932], ["O", 0.6065, 0.9864, 0.7024], ["O", 0.593, 0.5667, 0.0422], ["O", 0.9379, 0.9521, 0.8111], ["O", 0.9384, 0.4052, 0.934], ["O", 0.2798, 0.0133, 0.7242], ["Zr", 0.9241, 0.1152, 0.2093], ["O", 0.8816, 0.5132, 0.1361], ["Al", 0.6303, 0.1062, 0.8162], ["Al", 0.2199, 0.1374, 0.8009], ["O", 0.6933, 0.4533, 0.286], ["Al", 0.3078, 0.5227, 0.9355], ["O", 0.667, 0.7957, 0.3873], ["Al", 0.0262, 0.2936, 0.685], ["O", 0.7632, 0.1812, 0.859], ["O", 0.2515, 0.2034, 0.3884], ["O", 0.0401, 0.1618, 0.3485], ["O", 0.1905, 0.4136, 0.4923], ["Zr", 0.4171, 0.2375, 0.9906], ["O", 0.9142, 0.054, 0.5806], ["O", 0.8686, 0.6794, 0.2749], ["Zr", 0.5472, 0.2866, 0.5924], ["O", 0.2932, 0.0409, 0.2356], ["O", 0.0856, 0.0482, 0.1686], ["O", 0.8843, 0.3888, 0.6982], ["O", 0.0984, 0.8591, 0.6597], ["Zr", 0.8286, 0.8848, 0.9346], ["O", 0.5773, 0.1522, 0.9732], ["O", 0.2673, 0.6886, 0.3462], ["Al", 0.1953, 0.7257, 0.0195], ["O", 0.7092, 0.0692, 0.1526], ["O", 0.1875, 0.4478, 0.9923], ["Zr", 0.544, 0.4629, 0.1888], ["O", 0.4068, 0.4181, 0.2927], ["O", 0.1636, 0.2078, 0.6677], ["O", 0.2937, 0.2627, 0.1266], ["Zr", 0.0749, 0.3397, 0.375], ["O", 0.1954, 0.6445, 0.8577], ["O", 0.3734, 0.4947, 0.7948], ["Zr", 0.3033, 0.5269, 0.3954], ["O", 0.8232, 0.1987, 0.3516]]}, "run_times": ["r²SCAN and HSE06 on the channel's crystal in our DFT code (8 atoms): 44 s on 16 vCPUs (Intel Xeon).", "melt, quench and vibrations of the glass with PET-MAD, 6 runs (112 atoms): 2,454 to 3,212 s each on 4 vCPUs (AMD EPYC).", "r²SCAN relaxation of the glass in our DFT code, 6 runs (112 atoms): 98 to 473 s each on 16 vCPUs (AMD EPYC, Intel Xeon).", "levels of the glass in our DFT code, once with HSE06 and twice with dielectric-dependent PBE0, 6 runs (112 atoms): 279 to 484 s each on 16 vCPUs (AMD EPYC, Intel Xeon).", "melt and quench of the insulator on the channel with PET-MAD, 10 runs (230 atoms): 677 to 2,663 s each on 16 vCPUs (AMD EPYC, Intel Xeon).", "r²SCAN relaxation of the stack in our DFT code, 10 runs (230 atoms): 258 to 443 s each on 16 vCPUs (AMD EPYC, Intel Xeon)."]}